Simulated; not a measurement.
{"formula": "La2PdAl", "space_group": "P4/mmm", "property": "plasma frequency and Fermi velocity", "method": {"name": "r²SCAN", "program": "The DFT code and BoltzTraP2 26.3.1", "known_error": "In our tests on 28 metals, its plasma frequencies missed the measured ones by 13% in the median and were mostly too high, most of all in the magnets Fe and FeSn, at 1.7 and 2.6 times the measured."}, "notes": ["BoltzTraP2 interpolated the bands from 1176 irreducible k-points. The sums over the Fermi surface are at 300 K, without spin–orbit coupling. The plasma frequency is Drude's, unscreened. All electrons are taken to have one mean free path λ, which isn't calculated. Correlations that make electrons heavier are left out."], "structure": {"cell": {"a": 3.684, "c": 7.733}, "sites": [["La", "2g", 0, 0, 0.2346], ["Pd", "1c", 0.5, 0.5, 0], ["Al", "1d", 0.5, 0.5, 0.5]], "relaxed_in": "r²SCAN", "starting_structure": "a calculated one from the Alexandria database"}, "values": {"plasma_frequency_eV": 3.51, "rms_fermi_velocity_1e5_m_per_s": 5.01, "resistivity_times_mean_free_path_1e-16_ohm_m2": 21.1, "lowest_plasma_frequency_eV": 3.4, "highest_plasma_frequency_eV": 3.57, "resistivity_times_mean_free_path_along_best_axis_1e-16_ohm_m2": 20.4, "resistivity_times_mean_free_path_along_worst_axis_1e-16_ohm_m2": 22.8}, "ground_state": {"method": "r²SCAN", "program": "dft", "energy_above_hull_meV_per_atom": 99, "magnetic_order": "none"}, "notes_on_the_results": {"notes": ["The plasma frequency is 3.57 eV in the ab plane and 3.40 along c, with a root mean square of 3.51. On their own k-mesh, these sums have 0.49 states per eV and atom at the Fermi level.", "The resistivity times λ is 20.4 × 10⁻¹⁶ Ω m² in the ab plane and 22.8 along c, with a harmonic mean of 21.1."]}, "run_times": {"this_property": ["r²SCAN single point with band energies, 6 runs (4 atoms, 432 k-points): from 6 s (bands at 75 k-points) to 10 s (bands at 320 k-points) on 4 vCPUs (AMD EPYC), summing to 52 s.", "r²SCAN single point with band energies (4 atoms, 432 k-points, bands at 1,176 k-points): 12 s on 16 vCPUs (Intel Xeon).", "BoltzTraP2, band interpolation and Boltzmann transport, 4 runs (4 atoms, 5 bands): from 4 s (75 irreducible k-points) to 12 s (1,176 irreducible k-points) on 4 vCPUs (Intel Xeon), summing to 27 s.", "Together these used 8.5 vCPU-minutes."]}}